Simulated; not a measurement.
{"what": "the Si 2p XPS line, atom by atom", "series": ["the Si 2p line in this stack, by the atom's bonds and depth, with typical atoms of the commonest and the most unlike bondings", "the Si 2p line of Si in each bonding at an interface, from that of the amorphous Si₃N₄ there, by the stack"], "stack": "amorphous Al₂O₃ on amorphous Si₃N₄", "model": "The clean cell has 256 atoms and is 11.0 × 11.0 Å in the plane. It repeats 12 Å of amorphous Si₃N₄ and 11 Å of amorphous Al₂O₃, with no vacuum. The periodic stack has 12 Å of amorphous Si₃N₄ and 11 Å of amorphous Al₂O₃, with two abrupt interfaces and no hydrogen. Both glasses were melted and quenched together, with walls to keep their atoms from mixing, on the learned potential NEP89, and then annealed on the learned potential PET-MAD, while a restraint kept the layers from polarising along the normal. This one was chosen from 8 that r²SCAN relaxed, by their energies, gaps, built-in fields and odd coordinations. r²SCAN aged it by keeping whichever of 280 local disturbances lowered it, and relaxed its atoms and its period at a fixed area. It keeps a mean in-plane compression of 3 GPa, the interfaces' own included. The disorder of so small a cell leaves a built-in field of about 0.4 V/nm in the amorphous Si₃N₄ and 0.8 V/nm in the amorphous Al₂O₃, in r²SCAN. It is one model of many possible local structures. Its offsets depend much on the model, and shouldn't be taken for a real stack's. It puts Al₂O₃'s conduction edge over 1 eV under Si₃N₄'s, where this study's stacks of each on Si imply about 0.3 eV.", "method": "XPS binding energies by ΔSCF in VASP 6.6.1, with plane waves to 420 eV and PAW potentials, in the screened hybrid HSE06, the meta-GGA r²SCAN and the GGA PBEsol, each self-consistent. A binding energy is the total energy with one core electron taken from one atom, less the ground state's, with the atoms held. The valence electrons relax about the hole. The hole is spherical and has no spin, and the other core electrons are frozen, so there are no multiplets, spin–orbit splittings, satellites or widths. The structures were relaxed beforehand in our DFT code's HSE06. The runs have the one k-point (¼, ¼, ¼). The electron leaves the cell, and the hole's periodic images are removed by this study's own solution of Komsa and Pasquarello's model, with the layers' calculated optical permittivities. That leaves a lone hole at its nearest interface, with the thick layer on each side going on for ever, and with any layer of under 8.5 Å between them as it is. No layer has free carriers. The PAW files are Al_GW, N, O and Si_GW. VASP's warning from BRMIX comes once, as a charged cell's run starts from neutral atoms' densities, and is harmless there. Where mixing didn't settle, a run went on by direct minimisation, and any error from FEXCP is that first try's.", "known_errors": "Against measurements, this study's HSE06 values (r²SCAN's at metals) were off on average by 0.32 eV (28.4%) in 55 shifts of atoms at interfaces or defects (with the right sign in 50 of the 51 of 0.3 eV or more), 0.33 eV (12.1%) in 16 shifts between layers (with the right sign in 16 of the 16 of 0.3 eV or more) and 0.42 eV (42% of a typical shift of 1 eV) in 38 lines counted from another element's or from a metal's Fermi level. Our marks are 25% with nine right signs in ten for each of the first two groups, and 0.5 eV for the third. By those, the first misses. Without GeO₂'s values, whose miss led us to change Ge's PAW file, the first group was 0.29 eV (26.6%) off, and the first misses. 49 more measured values have no calculated one. A measured peak's assignment to a bonding is itself often inferred, and some were measured on another shell, as Ga's and Ge's 3d. Of the shifts in the first two groups, Si's 36 were 0.20 eV (10.8%) off. As a test of the frozen core, HSE06's shifts between gas molecules were set against all-electron ΔSCF in PySCF: Si 2p was, on average over 5 shifts, 0.26 eV (12%) too large. In r²SCAN, a cell of twice the area moved six shifts in three clean stacks by up to 0.04 eV (4% of a shift of 1 eV), and a 4 × 4 mesh of k-points by up to 0.01. A shift between two layers includes this model's interface dipole. Its error can only be judged from the band offsets, which have the functional's own error too. In our DFT code's HSE06 its barrier for electrons from amorphous Si₃N₄ into amorphous Al₂O₃, as a mean over its interfaces, is 1.60 eV (29% of the latter layer's calculated gap) under the difference of their measured barriers on Si, and has the opposite sign, so which side's band edge is the higher is probably wrong here.", "conventions": "A shift is positive where the binding energy is higher, and counts from a layer's mean line in the clean stack: Si 2p from that of the amorphous Si₃N₄. A mean line is that of the layer's regular inner atoms, with their mean initial state and the mean screening of up to three of them. A shift's initial-state part is that of the core's Kohn–Sham level in the ground state, and its final-state part is the rest, which comes from how the hole is screened. Where both layers have an element, each atom's shift counts from the layer in which it lies. No shift between the two layers is given, since this model's interface dipole is probably far from a real stack's. Each binding energy is calculated as a difference from the same line in a gas, and put on an absolute scale by the measured Si 2p at 107.3 eV in SiH₄ (as given in Ozaki, arXiv:1607.05544, 2016). A shift uses no measured value. The valence edge of amorphous Si₃N₄ is its bulk's, at the layer's middle in the clean stack, in each functional's own bands, and a crystal's includes spin–orbit coupling. Its distance from this cell's last filled level is our DFT code's, with r²SCAN's for PBEsol. A measurement from the Fermi level is higher by that level's height over the edge. An IAO charge is an atom's charge in our DFT code's intrinsic atomic orbitals, in HSE06, without the hole. Atoms keep their numbers in the clean stack. A depth counts from the plane that divides two layers, which an interface's own atoms can lie on either side of. Interface 1 is amorphous Si₃N₄ under amorphous Al₂O₃. Interface 2 is amorphous Si₃N₄ over amorphous Al₂O₃.", "mean_lines": [{"line": "Si 2p", "layer": "amorphous Si₃N₄", "inner_atoms": 27, "of_which_a_hole_counts_in_the_mean": 3, "shift_eV": "the zero", "Si 2p binding energy from the valence edge of amorphous Si₃N₄, eV": {"HSE06": 100.4, "r²SCAN": 100.96, "PBEsol": 101.04}, "standard_deviation_of_their_initial_state_shifts_in_PBEsol_eV": 0.44, "slope_of_the_layer's_initial_state_shifts_along_z_in_PBEsol_eV_per_nm": 0.02, "part of the line that is screening by the other layers, in the continuum model, eV": 0.03}], "atoms_with_a_hole": [{"atom": "Si46", "place": "4.8 Å into the amorphous Si₃N₄ from interface 1", "bonds_angstrom": {"N107": 1.675, "N104": 1.704, "N98": 1.723, "N105": 1.731}, "iao_charge": 1.5, "Si 2p shift, eV": {"HSE06": -0.51, "r²SCAN": -0.49, "PBEsol": -0.45}, "parts_of_PBEsol's_shift_eV": {"initial_state": -0.54, "final_state": 0.09}}, {"atom": "Si36", "place": "1.6 Å into the amorphous Si₃N₄ from interface 1", "bonds_angstrom": {"O192": 1.594, "N60": 1.659, "O217": 1.686, "N120": 1.768}, "iao_charge": 1.66, "Si 2p shift, eV": {"HSE06": 0.69, "r²SCAN": 0.71, "PBEsol": 0.64}, "parts_of_PBEsol's_shift_eV": {"initial_state": 0.28, "final_state": 0.36}}, {"atom": "Si12", "place": "0.6 Å into the amorphous Si₃N₄ from interface 1", "bonds_angstrom": {"O217": 1.613, "N84": 1.622, "O195": 1.699, "O254": 1.716}, "iao_charge": 1.68, "Si 2p shift, eV": {"HSE06": 2.04, "r²SCAN": 2.03, "PBEsol": 1.87}, "parts_of_PBEsol's_shift_eV": {"initial_state": 1.48, "final_state": 0.39}}, {"atom": "Si11", "place": "at interface 1", "bonds_angstrom": {"N115": 1.668, "N108": 1.722, "N125": 1.729, "O241": 1.772}, "iao_charge": 1.54, "Si 2p shift, eV": {"HSE06": 0.97, "r²SCAN": 0.97, "PBEsol": 0.92}, "parts_of_PBEsol's_shift_eV": {"initial_state": 0.73, "final_state": 0.19}}, {"atom": "Si2", "place": "at interface 2", "bonds_angstrom": {"O206": 1.654, "O201": 1.679, "N75": 1.71, "N58": 1.757}, "iao_charge": 1.65, "Si 2p shift, eV": {"HSE06": 1.31, "r²SCAN": 1.32, "PBEsol": 1.26}, "parts_of_PBEsol's_shift_eV": {"initial_state": 0.9, "final_state": 0.36}}, {"atom": "Si54", "place": "0.1 Å into the amorphous Si₃N₄ from interface 2", "bonds_angstrom": {"O250": 1.622, "O193": 1.632, "O206": 1.648, "N61": 1.686}, "iao_charge": 1.73, "Si 2p shift, eV": {"HSE06": 1.21, "r²SCAN": 1.24, "PBEsol": 1.16}, "parts_of_PBEsol's_shift_eV": {"initial_state": 0.61, "final_state": 0.55}}, {"atom": "Si41", "place": "0.2 Å into the amorphous Si₃N₄ from interface 2", "bonds_angstrom": {"N111": 1.693, "N81": 1.707, "N97": 1.725, "O209": 1.757}, "iao_charge": 1.57, "Si 2p shift, eV": {"HSE06": 0.24, "r²SCAN": 0.25, "PBEsol": 0.25}, "parts_of_PBEsol's_shift_eV": {"initial_state": 0.02, "final_state": 0.23}}, {"atom": "Si50", "place": "1.3 Å into the amorphous Si₃N₄ from interface 2", "bonds_angstrom": {"N61": 1.71, "N75": 1.712, "N103": 1.723, "N80": 1.774}, "iao_charge": 1.49, "Si 2p shift, eV": {"HSE06": -0.07, "r²SCAN": -0.05, "PBEsol": -0.02}, "parts_of_PBEsol's_shift_eV": {"initial_state": -0.2, "final_state": 0.18}}, {"atom": "Si52", "place": "4.4 Å into the amorphous Si₃N₄ from interface 2", "bonds_angstrom": {"N57": 1.718, "N124": 1.758, "N95": 1.762, "N77": 1.91}, "iao_charge": 1.46, "Si 2p shift, eV": {"HSE06": 0.43, "r²SCAN": 0.41, "PBEsol": 0.38}, "parts_of_PBEsol's_shift_eV": {"initial_state": 0.45, "final_state": -0.07}}, {"atom": "Si26", "place": "5.6 Å into the amorphous Si₃N₄ from interface 2", "bonds_angstrom": {"N88": 1.706, "N63": 1.728, "N55": 1.737, "N117": 1.816}, "iao_charge": 1.5, "Si 2p shift, eV": {"HSE06": 0.07, "r²SCAN": 0.06, "PBEsol": 0.05}, "parts_of_PBEsol's_shift_eV": {"initial_state": 0.07, "final_state": -0.02}}], "agreement_of_the_functionals_on_those_shifts": {"margin": 0.1, "all methods": {"on_each_atom's_sign": {"agree": 8, "disagree": 0, "too_close_to_tell": 2}, "on_each_pair's_order": {"agree": 43, "disagree": 0, "too_close_to_tell": 2}}, "r²SCAN against HSE06": {"on_each_atom's_sign": {"agree": 8, "disagree": 0, "too_close_to_tell": 2}, "on_each_pair's_order": {"agree": 44, "disagree": 0, "too_close_to_tell": 1}, "mean_difference": 0.007, "mean_absolute_difference_as_percent_of_the_mean_size": 2.0, "mean_absolute_difference_in_changes_between_atoms_as_percent_of_their_mean_size": 2.1}, "PBEsol against HSE06": {"on_each_atom's_sign": {"agree": 8, "disagree": 0, "too_close_to_tell": 2}, "on_each_pair's_order": {"agree": 43, "disagree": 0, "too_close_to_tell": 2}, "mean_difference": -0.032, "mean_absolute_difference_as_percent_of_the_mean_size": 7.4, "mean_absolute_difference_in_changes_between_atoms_as_percent_of_their_mean_size": 7.8}}, "PBEsol's initial-state shifts of all the Si atoms, with no hole": [{"layer": "amorphous Si₃N₄", "bonded_to": "four N", "atoms": 41, "mean_eV": -0.04, "range_eV": [-1.13, 0.88]}, {"layer": "amorphous Si₃N₄", "bonded_to": "three N and one O", "atoms": 8, "mean_eV": 0.28, "range_eV": [-0.23, 1.16]}, {"layer": "amorphous Si₃N₄", "bonded_to": "two N and two O", "atoms": 3, "mean_eV": 0.59, "range_eV": [0.28, 0.9]}, {"layer": "amorphous Si₃N₄", "bonded_to": "three O and one N", "atoms": 2, "mean_eV": 1.04, "range_eV": [0.61, 1.48]}], "median minutes for one hole on 32 CPUs, with each functional starting from the last one's orbitals": {"PBEsol": 2.0, "r²SCAN": 2.6, "HSE06": 13.1}, "run_times": ["single points of the ground state in VASP, in PBEsol, then r²SCAN, then HSE06 (256 atoms): 1,177 s on 32 vCPUs (AMD EPYC).", "single points with a core hole in VASP, in PBEsol, then r²SCAN, then HSE06, 10 runs (256 atoms): 819 to 1,481 s each on 32 vCPUs (AMD EPYC, Intel Xeon)."]}